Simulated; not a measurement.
{"formula": "Ca2Ir3AgGe4", "space_group": "P-4m2", "property": "Mössbauer parameters", "of": {"nucleus": "193Ir"}, "method": {"name": "r²SCAN", "program": "dft", "known_error": "These runs use's own PAW data, which differ from the ground state's."}, "notes": ["Spin–orbit coupling is left out, which can move the gradients at and beside Ir. In our tests it moved some heavy elements' by next to nothing, and Bi's in Bi₂Se₃ by over half."], "structure": {"cell": {"a": 4.269, "c": 10.184}, "sites": [["Ca", "2g", 0, 0.5, 0.2578], ["Ir", "1a", 0, 0, 0], ["Ir", "2g", 0, 0.5, 0.6249], ["Ag", "1b", 0.5, 0.5, 0], ["Ge", "1c", 0.5, 0.5, 0.5], ["Ge", "1d", 0, 0, 0.5], ["Ge", "2g", 0, 0.5, 0.8626]], "relaxed_in": "r²SCAN", "starting_structure": "a calculated one from the Alexandria database"}, "values": {"sites": {"Ir1": {"isomer_shift_mm_per_s": -0.19, "quadrupole_splitting_mm_per_s": -0.44, "Vzz_1e21_V_per_m2": -2.89, "asymmetry": 0, "Vzz_axis": "along c"}, "Ir2": {"isomer_shift_mm_per_s": 0.91, "quadrupole_splitting_mm_per_s": -1.08, "Vzz_1e21_V_per_m2": -6.85, "asymmetry": 0.39, "Vzz_axis": "along c (towards a neighbouring Ge)"}}, "mean_isomer_shift_mm_per_s": 0.55}, "ground_state": {"method": "r²SCAN", "program": "dft", "energy_above_hull_meV_per_atom": 100, "magnetic_order": "none"}, "notes_on_the_results": {"notes": ["The parameters are for atoms at rest. Velocities are for the γ ray of 73 keV. The splitting has the sign of eQVzz, for the ground level's tabulated quadrupole moment Q of +751 mb (Stone, IAEA, INDC(NDS)-0833, 2021). A site's number counts its element's sites in the structure's order.", "By Löwdin's projections in the DFT code, Ir1's d orbitals hold 8.17 electrons, and dxy + dx²−y² − (dxz + dyz)/2 − dz² is −0.14, with z along the axis of Vzz; Ir2's d orbitals hold 8.16 electrons, and dxy + dx²−y² − (dxz + dyz)/2 − dz² is −0.02, with z along the axis of Vzz. These counts move charge from anions to cations, so they compare only between sites with like neighbours, and to about 0.03 electron. A positive imbalance makes Vzz more positive, but uneven p orbitals, which aren't counted, often outweigh it.", "The isomer shift is against Ir metal, from the density at the nucleus by a straight line that is fitted to the measured shifts of 7 sites. So few sites make the known error itself unsure, and five of them are complex ions, which we calculated in salts of our own choice."]}, "run_times": {"this_property": ["r²SCAN single point with electric field gradients (10 atoms, 2,250 k-points): 3.6 min on 4 vCPUs (Intel Xeon).", "r²SCAN single point with electric field gradients on a coarser k-mesh as a check (10 atoms, 968 k-points): 49 s on 4 vCPUs (Intel Xeon).", "r²SCAN single point (10 atoms, 486 k-points): 64 s on 4 vCPUs (Intel Xeon).", "Together these used 22 vCPU-minutes."]}}